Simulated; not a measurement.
{"formula": "BaFe2S3", "space_group": "Pm", "property": "altermagnetism and spin splitting", "method": {"name": "r²SCAN", "program": "dft", "known_error": "Its classing of a given order agreed with a second analysis for all 137 antiferromagnets in our tests, so it is as sure as the calculated order and structure."}, "notes": ["The remaining notes are on the crystal's structure and ground state.", "The crystal's structure is within 0.1 Å of space group Amm2.", "r²SCAN can choose the wrong magnetic order, or give one to a crystal that really has none."], "caution": "The crystal's structure or ground state is in some doubt; see the notes after the results.", "structure": {"cell": {"a": 7.309, "b": 5.24, "c": 7.313, "beta": 105.92}, "sites": [["Ba", "1a", 0, 0, 0], ["Ba", "1b", 0.3865, 0.5, 0.6122], ["Fe", "2c", 0.5439, 0.2397, 0.1594], ["Fe", "2c", 0.8381, 0.2395, 0.4553], ["S", "1a", 0.1015, 0, 0.4759], ["S", "1a", 0.5257, 0, 0.8967], ["S", "1a", 0.5584, 0, 0.4381], ["S", "1b", 0.2881, 0.5, 0.1327], ["S", "1b", 0.8056, 0.5, 0.1939], ["S", "1b", 0.8637, 0.5, 0.7105]], "relaxed_in": "r²SCAN", "starting_structure": "a measured one from the Crystallography Open Database"}, "values": {"is_altermagnet": false, "largest_spin_moment_within_a_sphere_μB": 3.1, "best_other_order_less_best_altermagnet_meV_per_magnetic_atom": -142}, "measured": ["Measured on BaFe2S3 (Cmcm): ordered moment 1.043 μB (single crystal, for Fe, 4 K, single-crystal neutron diffraction).", "Measured on BaFe2S3 (orthorhombic Cmcm spin ladder): ordered moment 1.29 μB (for Fe, neutron diffraction)."], "ground_state": {"method": "r²SCAN", "program": "dft", "energy_above_hull_meV_per_atom": 0, "magnetic_order": "antiferromagnetic"}, "notes_on_the_results": {"notes": ["In the calculated order, spins are parallel out to 2.60 Å, and opposed in all of the Fe1–Fe1 pairs at 2.73 Å and in all of the Fe2–Fe2 pairs at 2.73 Å. An element's sites are numbered as they come in the structure. The real crystal's pattern can be another.", "It isn't an altermagnet, since a translation takes one spin's atoms to the other's, which makes the two spins' bands the same at every k-point. Of the orders that were searched, the best altermagnet lies 142 meV per Fe higher. That compares the best order of each sort on the structure and k-points of the search's rougher runs, and so leaves out what each gains by relaxing.", "The remaining notes are on the crystal's structure and ground state.", "The crystal's relaxation began in space group Cmcm with 12 atoms in the primitive cell, and didn't keep that symmetry.", "Without a U, the gap in r²SCAN of a compound with moments on an open d shell can be several times too narrow."]}}